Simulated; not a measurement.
{"formula": "CuGaTeSe", "space_group": "Cc", "property": "vacancy", "of": {"defect": "Ga vacancy", "ends_as": "Cu on Ga's site beside a vacancy of Cu", "charge": 0}, "method": {"name": "r²SCAN+rVV10 supercell, relaxed in a fixed cell", "program": "dft", "known_error": "In 25 pure metals the vacancy's energy was 0.3 eV from the measured one on average and up to 1.1 eV off, and five vacancies other than O's in compounds with a gap were 0.2 to 1.1 eV too low; no alloy or metallic compound was checked, and of magnetic compounds only two oxides, whose O vacancies were 0.3 and 0.9 eV too high."}, "notes": ["It is in a supercell of 64 atoms that repeats every 11.6 Å.", "In the compound the chemical potential of Ga is at most its element's, and wherever it is lower, the vacancy costs less by as much.", "This functional tends to spread holes that may really be localised, with a distortion and a deep level, and no starting structure was made to localise a single one.", "Only the neutral defect was calculated, though in a crystal with a gap a charged one may cost less.", "The values leave out spin–orbit coupling.", "The remaining notes are on the crystal's structure and ground state.", "r²SCAN+rVV10 puts Cu's and Ag's filled d levels too high, so such a compound's gap is typically 0.6 to 1.1 eV too narrow, and can close."], "caution": "Some of these results are doubtful; see the notes after them.", "values": {"formation_energy_with_its_atom_put_in_its_element_eV": 1.34, "the_same_with_no_atom_moved_eV": 2.48, "element_as": "α-Ga (space group Cmce)", "change_of_net_moment_muB": null}, "structure": {"cell": {"a": 8.189, "b": 8.187, "c": 7.026, "beta": 125.01}, "sites": [["Cu", "4a", 0, 0.138, 0], ["Ga", "4a", 0.0242, 0.3854, 0.4995], ["Te", "4a", 0.1337, 0.1195, 0.7503], ["Se", "4a", 0.1417, 0.3725, 0.2492]], "relaxed_in": "r²SCAN+rVV10", "starting_structure": "a calculated one from the Open Quantum Materials Database"}, "ground_state": {"method": "r²SCAN+rVV10", "program": "dft", "energy_above_hull_meV_per_atom": 14, "magnetic_order": "none"}, "notes_on_the_results": {"notes": ["Relaxing moves the nearest atoms: 2 Se by 0.04 Å inwards on average; 2 Te by 0.06 Å inwards on average. One Cu atom moves into the empty site and leaves its own, so the defect is an antisite beside a vacancy of Cu. The distances that shorten by 0.4 Å or more, to under 3.6 Å, are 1 Cu–Te from 4.75 to 2.56 Å, 1 Cu–Se from 6.31 to 2.39 Å and 1 Cu–Se from 4.78 to 2.40 Å.", "It has no moment in this cell, where both spins share an odd number of electrons equally, though a lone vacancy would have at least one unpaired. The crystal's gap in r²SCAN+rVV10 is 0.67 eV, and the vacancy leaves 3.0 holes in the valence band or near it. Electrons or holes crowd the band of so small a cell, and an estimate of that, 0.38 eV, has been taken off the energy. Even so, the vacancy's energy can lie 0.5 eV from a lone one's.", "A learned potential (PET-OMat) gave DFT its first guess, and found no other low minimum by pushing the atoms around this vacancy. Eight further starting structures for DFT had a new bond between two of the vacancy's anions, or one anion moved into the empty site. Those gave no clearly lower form. The potential also relaxed nearby atoms of other elements into the empty site. Only its lowest result was a further starting structure for DFT, with one Cu moved in from 4.2 Å away. That led to the lowest form. No run began with a new bond between the anions around the site that the Cu left, which might lower the form with the moved Cu. A form with the site still empty could persist behind a barrier, which wasn't calculated. Such a search can miss a still lower form. Also relaxed: the same site from its first guess, 0.56 eV higher (its largest move is Te's 0.25 Å)."]}, "run_times": {"this_property": ["The learned potential PET-OMat, relaxations of a supercell with a vacancy (63 atoms, 1 defect position): 74 s on 16 vCPUs (AMD EPYC).", "r²SCAN+rVV10 relaxation in a fixed cell, 9 runs (63 atoms, 9 k-points): from 75 s (7 steps) to 9.3 min (14 steps) on 16 vCPUs (Intel Xeon), summing to 32 min.", "r²SCAN+rVV10 single point, 20 runs (63 atoms): from 65 s (9 k-points) to 3.9 min (32 k-points) on 16 vCPUs (Intel Xeon), summing to 49 min.", "r²SCAN+rVV10 single point (8 atoms, 72 k-points): 13 s on 4 vCPUs (Intel Xeon).", "r²SCAN+rVV10 relaxation in a fixed cell, 2 runs (9 k-points): 83 s (63 atoms, 4 steps) and 2.7 min (64 atoms, 5 steps) on 16 vCPUs (Intel Xeon).", "r²SCAN+rVV10 single point, 5 runs (63 atoms): from 89 s (9 k-points, spin-polarised) to 4.3 min (32 k-points) on 16 vCPUs (Intel Xeon), summing to 15 min.", "Together these used 27 vCPU-hours.", "Its runs, timed or not, include those on the perfect crystal, but not any shared ones behind its element's energy.", "Besides those, the learned potential PET-OMat, relaxations with an atom of another element moved into the empty site: 5 min on 16 vCPUs (AMD EPYC), for 64 vacancies at once."]}}